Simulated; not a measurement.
{"formula": "Sr2OI2", "space_group": "Ibam", "property": "band gap", "method": {"name": "HSE06, without phonons or spin–orbit coupling, but for the values that name the coupling", "program": "dft"}, "notes": ["HSE06's band edges were sought on its k-mesh, at points where the ground state's bands lie at or near their edges, and where its own levels pointed to a narrower gap. So a place that symmetry doesn't fix is usually taken from those bands, and is only rough.", "The change that spin–orbit coupling makes to the gap is from HSE06 made self-consistent with it.", "Coordinates of k are in the reciprocal axes of the conventional cell."], "values": {"band_gap_eV": 4.34, "gap_type": "indirect", "valence_top_at": "near k = (0, 1, 0.27)", "conduction_bottom_at": "zone-boundary point k = (0, 1, 0)", "least_direct_gap_eV": 4.5, "least_direct_gap_at": "Γ", "band_gap_with_spin_orbit_eV": 4.13, "least_direct_gap_with_spin_orbit_eV": 4.25}, "structure": {"cell": {"a": 7.379, "b": 13.063, "c": 6.485}, "sites": [["Sr", "8j", 0.1719, 0.0902, 0], ["O", "4a", 0, 0, 0.25], ["I", "8j", 0.1513, 0.3493, 0]], "relaxed_in": "r²SCAN+rVV10", "starting_structure": "a measured one from the Crystallography Open Database"}, "ground_state": {"method": "r²SCAN+rVV10", "program": "dft", "energy_above_hull_meV_per_atom": 0, "band_gap_eV": 3.62, "band_gap_with_spin_orbit_eV": 3.46, "magnetic_order": "none"}, "notes_on_the_results": {"notes": ["At their nearest, the two edges' k-points lie 0.26 Å⁻¹ apart."], "on_the_method": {"known_error": "In our tests on crystals other than halides to which it gave 4 to 6 eV, HSE06 missed 14 measured band gaps by 0.4 eV on average, nearly always too narrow, and 28 edges of absorption by as much, either way."}}, "run_times": {"this_property": ["HSE06 single point with band energies, 2 runs (10 atoms, 16 k-points): 12 s (bands at 1 k-point) and 16 s (bands at 7 k-points) on 16 vCPUs (AMD EPYC).", "HSE06+SOC single point with band energies (10 atoms, 16 k-points, bands at 1 k-point): 2.2 min on 16 vCPUs (AMD EPYC).", "Together these used 43 vCPU-minutes."]}}